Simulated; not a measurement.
{"series": "Exchange of Br in WBr5 with a co-reactant, in the gas", "what_changes": "the co-reactant", "about": "These values are gathered from the members' own records, and the series may have further members that aren't given here. A pair of members is compared in the methods that have both. The methods disagree on it if two put it in opposite orders, each by more than any stated margin, and it's otherwise too close to tell if one is within that margin. Signs are counted likewise. A percentage is null where the mean size is within the margin. Agreement between methods doesn't show that they're right.", "quantities": [{"quantity": "the reaction's enthalpy at 298 K, in kJ/mol", "methods_and_checks": ["Single points, in Gaussian bases, on PBE0-D3(BJ) structures, with shared vibrational and spin–orbit terms. CCSD(T) is in a triple-zeta basis, with MP2's correction to quadruple zeta. A member may never have been made. The check that follows covers only the members that are marked as within it. On 30 measured exchange enthalpies (nearly all the mean, per ligand, of replacing all of a centre's halides, methyls or hydrides with HF or water), ωB97M-V is off by a mean of 5 kJ/mol (11%), and passes the marks that were set beforehand."], "members": [{"member": "H2, which leaves H on the centre and gives H–Br", "note": "WBr5 has a degenerate ground state, whose spin–orbit lowering (about 14 kJ/mol to first order) is treated only roughly, and may be missed in part or wholly. Every method shares that error.", "ωB97M-V": 67.0, "PBE0-D3(BJ)": 74.4, "r²SCAN-D4": 82.1, "ωB97M(2)": 82.6, "CCSD(T)": 76.6}, {"member": "SiH4, which leaves H on the centre and gives SiH3–Br", "note": "WBr5 has a degenerate ground state, whose spin–orbit lowering (about 14 kJ/mol to first order) is treated only roughly, and may be missed in part or wholly. Every method shares that error.", "ωB97M-V": -3.9, "PBE0-D3(BJ)": 3.2, "r²SCAN-D4": 7.2, "ωB97M(2)": 11.3, "CCSD(T)": 5.8}, {"member": "NH3, which leaves NH2 on the centre and gives H–Br", "note": "WBr5 has a degenerate ground state, whose spin–orbit lowering (about 14 kJ/mol to first order) is treated only roughly, and may be missed in part or wholly. Every method shares that error.", "ωB97M-V": -14.5, "PBE0-D3(BJ)": -5.5, "r²SCAN-D4": -7.3, "ωB97M(2)": -4.6, "CCSD(T)": -10.7}], "agreement": {"margin": 4.0, "all methods": {"on_each_member's_sign": {"agree": 2, "disagree": 0, "too_close_to_tell": 1}, "on_each_pair's_order": {"agree": 3, "disagree": 0}}, "PBE0-D3(BJ) against ωB97M-V": {"on_each_member's_sign": {"agree": 2, "disagree": 0, "too_close_to_tell": 1}, "on_each_pair's_order": {"agree": 3, "disagree": 0}, "mean_difference": 7.83, "mean_absolute_difference_as_percent_of_the_mean_size": 27.5, "mean_absolute_difference_in_changes_between_members_as_percent_of_their_mean_size": 2.3}, "r²SCAN-D4 against ωB97M-V": {"on_each_member's_sign": {"agree": 2, "disagree": 0, "too_close_to_tell": 1}, "on_each_pair's_order": {"agree": 3, "disagree": 0}, "mean_difference": 11.1, "mean_absolute_difference_as_percent_of_the_mean_size": 39.1, "mean_absolute_difference_in_changes_between_members_as_percent_of_their_mean_size": 9.7}, "ωB97M(2) against ωB97M-V": {"on_each_member's_sign": {"agree": 2, "disagree": 0, "too_close_to_tell": 1}, "on_each_pair's_order": {"agree": 3, "disagree": 0}, "mean_difference": 13.6, "mean_absolute_difference_as_percent_of_the_mean_size": 47.7, "mean_absolute_difference_in_changes_between_members_as_percent_of_their_mean_size": 7.0}, "CCSD(T) against ωB97M-V": {"on_each_member's_sign": {"agree": 2, "disagree": 0, "too_close_to_tell": 1}, "on_each_pair's_order": {"agree": 3, "disagree": 0}, "mean_difference": 7.7, "mean_absolute_difference_as_percent_of_the_mean_size": 27.0, "mean_absolute_difference_in_changes_between_members_as_percent_of_their_mean_size": 7.2}}}, {"quantity": "the saddle point's enthalpy over the separate reactants at 298 K, in kJ/mol", "methods_and_checks": ["Single points, in Gaussian bases, on PBE0-D3(BJ) structures, with shared vibrational and spin–orbit terms. CCSD(T) is in a triple-zeta basis, with MP2's correction to quadruple zeta. A member may never have been made. The check that follows covers only the members that are marked as within it. A check on 9 measured activation energies (of β-hydride elimination from alkyls of B, Al and Ga, and of the decay of SiH4, Si2H6 and GeH4) missed its marks, as only 5 gave a saddle in PBE0. With ωB97M-V added for such saddles, 9 of the same cases give one, and ωB97M-V is off by a mean of 10 kJ/mol (6.3%), and most on Si2H6, whose saddle lies under its products. Its changes between like molecules are 83% off, and too few are clear for a verdict. Any complex of the two reactants isn't calculated here. Where a Lewis acid meets a base such as NH3 or H2O, the barrier from their complex can be higher by 100 kJ/mol or more."], "members": [{"member": "H2, which leaves H on the centre and gives H–Br", "note": "PBE0-D3(BJ) gave no saddle here that could be followed down to both sides, so for this barrier the structures and vibrations of the saddle and the reactants are ωB97M-V's. WBr5 has a degenerate ground state, whose spin–orbit lowering (about 14 kJ/mol to first order) is treated only roughly, and may be missed in part or wholly. Every method shares that error.", "ωB97M-V": 90.4, "PBE0-D3(BJ)": 77.1, "r²SCAN-D4": 83.4, "ωB97M(2)": 93.1, "CCSD(T)": 92.1}, {"member": "SiH4, which leaves H on the centre and gives SiH3–Br", "note": "WBr5 has a degenerate ground state, whose spin–orbit lowering (about 14 kJ/mol to first order) is treated only roughly, and may be missed in part or wholly. Every method shares that error.", "ωB97M-V": 54.6, "PBE0-D3(BJ)": 47.5, "r²SCAN-D4": 60.7, "ωB97M(2)": 58.2, "CCSD(T)": 57.9}, {"member": "NH3, which leaves NH2 on the centre and gives H–Br", "note": "WBr5 has a degenerate ground state, whose spin–orbit lowering (about 14 kJ/mol to first order) is treated only roughly, and may be missed in part or wholly. Every method shares that error.", "ωB97M-V": 27.6, "PBE0-D3(BJ)": 19.1, "r²SCAN-D4": 15.6, "ωB97M(2)": 31.5, "CCSD(T)": 27.6}], "agreement": {"margin": 4.0, "all methods": {"on_each_member's_sign": {"agree": 3, "disagree": 0}, "on_each_pair's_order": {"agree": 3, "disagree": 0}}, "PBE0-D3(BJ) against ωB97M-V": {"on_each_member's_sign": {"agree": 3, "disagree": 0}, "on_each_pair's_order": {"agree": 3, "disagree": 0}, "mean_difference": -9.63, "mean_absolute_difference_as_percent_of_the_mean_size": 16.7, "mean_absolute_difference_in_changes_between_members_as_percent_of_their_mean_size": 9.9}, "r²SCAN-D4 against ωB97M-V": {"on_each_member's_sign": {"agree": 3, "disagree": 0}, "on_each_pair's_order": {"agree": 3, "disagree": 0}, "mean_difference": -4.3, "mean_absolute_difference_as_percent_of_the_mean_size": 14.5, "mean_absolute_difference_in_changes_between_members_as_percent_of_their_mean_size": 28.8}, "ωB97M(2) against ωB97M-V": {"on_each_member's_sign": {"agree": 3, "disagree": 0}, "on_each_pair's_order": {"agree": 3, "disagree": 0}, "mean_difference": 3.4, "mean_absolute_difference_as_percent_of_the_mean_size": 5.9, "mean_absolute_difference_in_changes_between_members_as_percent_of_their_mean_size": 1.9}, "CCSD(T) against ωB97M-V": {"on_each_member's_sign": {"agree": 3, "disagree": 0}, "on_each_pair's_order": {"agree": 3, "disagree": 0}, "mean_difference": 1.67, "mean_absolute_difference_as_percent_of_the_mean_size": 2.9, "mean_absolute_difference_in_changes_between_members_as_percent_of_their_mean_size": 5.3}}}]}